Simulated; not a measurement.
{"formula": "Pt5ZnAs", "space_group": "P4/mmm", "property": "surface energy and work function", "of": {"face": "(1 0 0)", "terminations": ["Pt2Zn, with Pt3As at 1.96 Å beneath it as cut", "Pt3As, with Pt2Zn at 1.96 Å beneath it as cut"]}, "method": {"name": "r²SCAN on a slab", "program": "dft", "known_error": "In our r²SCAN tests, work functions were 0.2 eV too low on average and up to 0.7 (37 faces of 16 crystals), and five elements' mean surface energies within 21% of measurement; compounds' are untested."}, "notes": ["The surface stress is rough: in our test on one face of a metal, it went from 0.8 to 1.9 N/m with the mesh and the thickness.", "The cut breaks 21.5 Pt–Pt (2.77 to 2.78 Å), 14.3 Pt–Zn (2.77 to 2.78 Å) and 7.2 Pt–As (2.53 Å) bonds per nm², for the two new faces together.", "The slab's two sides differ, so its energy and stress are their means, and any pair of numbers is in the order of the terminations.", "The slab is bare and stoichiometric. A learned potential (PET-OMat) chose its cut and starting positions, from which r²SCAN relaxed it, with its middle held. A reconstruction may have been missed, and no other thickness was tried.", "The values leave out spin–orbit coupling."], "structure": {"cell": {"a": 3.922, "c": 7.13}, "sites": [["Pt", "1a", 0, 0, 0], ["Pt", "4i", 0, 0.5, 0.2761], ["Zn", "1c", 0.5, 0.5, 0], ["As", "1b", 0, 0, 0.5]], "relaxed_in": "r²SCAN", "starting_structure": "a calculated one from the Materials Project", "slab": {"atoms": 28, "thickness_A": 15.7, "surface_cell": {"a": 3.92, "b": 7.13, "gamma": 90.0}}}, "values": {"mean_surface_energy_J_per_m2": 1.74, "work_function_eV": [4.92, 5.24], "mean_tensile_surface_stress_averaged_over_directions_N_per_m": 2.1, "outer_atoms_move_out_from_slab_middle_A": [{"Pt": -0.03, "Zn": 0.18}, {"Pt": {"least": -0.17, "greatest": -0.07}, "As": 0.09}]}, "ground_state": {"method": "r²SCAN", "program": "dft", "energy_above_hull_meV_per_atom": 0, "magnetic_order": "none"}, "notes_on_the_results": {"notes": ["Another cut of this face gives 1.71 J/m²."]}, "run_times": {"this_property": ["The learned potential PET-OMat, first guess at the structure, which DFT may not use (7 atoms): 9 s on 4 vCPUs (AMD EPYC).", "The learned potential PET-OMat, screening and relaxations of candidate slabs, 3 runs (at most 112 atoms): from 46 s (1 face) to 2.8 min (13 faces) on 16 vCPUs, summing to 4.7 min.", "r²SCAN relaxation in a fixed cell, 5 runs (cell with vacuum): from 26 s (28 atoms, 49 k-points, 5 steps) to 3.0 min (56 atoms, 30 k-points, 7 steps) on 16 vCPUs, summing to 10 min.", "r²SCAN single point, 8 runs: from 18 s (14 atoms, 10×10×10 k-mesh) to 2.0 min (56 atoms, 56 k-points, cell with vacuum) on 16 vCPUs (AMD EPYC), summing to 8.0 min.", "r²SCAN single point, 2 runs (7 atoms): 28 s (1,904 k-points) and 39 s (1,862 k-points) on 4 vCPUs (AMD EPYC).", "Together these used 6.2 vCPU-hours.", "These runs were for 5 cuts of its faces together."]}}